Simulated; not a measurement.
{"formula": "MgSc2F8", "space_group": "C2/m", "property": "Bader charges", "method": {"name": "r²SCAN, with Bader's analysis of the density", "program": "our DFT code", "known_error": "In our tests on over 100 crystals, our DFT code's and VASP's mean charges of an element differed by 0.01 e in the median, and by about 0.3 e at most, in perchlorates, where our DFT code's match a calculation with all the electrons."}, "notes": ["A Bader charge is not an oxidation state: in a salt it's usually smaller, and in an alloy it also counts how the atoms share the space.", "Our own script averages the atoms' charges, and gives any maximum of the density on a bond between two like atoms of a non-metal or metalloid to those atoms.", "The remaining notes are on the crystal's structure and ground state.", "The gap of a halide in r²SCAN is typically 25 to 35% too narrow, by our tests."], "values": {"mean_charges_e": {"Mg": 1.8, "Sc": 2.27, "F": -0.79}, "mean_basin_volumes_Å3": {"Mg": 4.5, "Sc": 8.1, "F": 13.6}}, "structure": {"cell": {"a": 8.564, "b": 6.492, "c": 4.845, "beta": 105.91}, "sites": [["Mg", "2a", 0, 0, 0], ["Sc", "4i", 0.3207, 0, 0.5758], ["F", "4i", 0.1513, 0, 0.776], ["F", "4i", 0.4321, 0, 0.2431], ["F", "8j", 0.146, 0.1954, 0.2801]], "relaxed_in": "r²SCAN", "starting_structure": "a calculated one from the Alexandria database"}, "ground_state": {"method": "r²SCAN", "program": "our DFT code", "energy_above_hull_meV_per_atom": 30, "magnetic_order": "none"}, "run_times": {"this_property": ["Our DFT code, r²SCAN single point with Bader charges (11 atoms, 324 k-points): 15 s on 4 vCPUs (AMD EPYC)."]}}